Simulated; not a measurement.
{"formula": "CrB2", "space_group": "P6/mmm", "property": "relaxed structure and ground state", "method": {"name": "PBE", "program": "VASP 6.6.1", "in_general": "The crystal is relaxed with density functional theory in VASP, a plane-wave PAW code, using PBE, a GGA functional, with spin. DFT starts from a learned potential's guess (PET-MAD or PET-OMat) where that lies near the starting structure, and from the starting structure too where the guess goes far. A few collinear magnetic orders are tried wherever a moment survives, and the relaxation keeps the starting symmetry unless such an order lowers it. All this is at 0 K, for perfectly ordered crystals, without zero-point energy, spin–orbit coupling, a Hubbard U or long-range dispersion forces. VASP gives the energies, forces and stresses, and our own optimiser moves the atoms and the cell, with the stress corrected for the finite cutoff."}, "caution": "Some of these results are doubtful; see the notes after them.", "structure": {"cell": {"a": 2.955, "c": 3.051}, "sites": [["Cr", "1a", 0, 0, 0], ["B", "2d", "1/3", "2/3", 0.5]], "relaxed_in": "PBE", "starting_structure": "a measured one from the Crystallography Open Database", "before_relaxation": {"space_group": "P6/mmm", "cell": {"a": 2.97, "c": 3.07}, "sites": [["Cr", "1a", 0, 0, 0], ["B", "2d", "1/3", "2/3", 0.5]]}}, "values": {"volume_Å3_per_atom": 7.69, "density_g_per_cm3": 5.3, "formation_energy_eV_per_atom": -0.354, "band_gap_eV": 0.0, "magnetic_order": "antiferromagnetic", "net_spin_moment_μB_per_formula_unit": 0.0, "largest_atomic_spin_moment_μB": 1.19}, "measured": ["Measured at an unlisted temperature: a = 2.970 Å and c = 3.070 Å (Post et al., Acta Metallurgica, 1954; COD 1510641). The relaxed volume is 1.6% smaller."], "notes_on_the_results": {"notes": ["Relaxed CrB₂: space group P6/mmm, 3 atoms in the primitive cell, 7.69 Å³ per atom, 5.30 g/cm³", "Neighbours: Cr has 12 B at 2.29 Å and 8 Cr (6 at 2.95 and 2 at 3.05 Å). B has 3 B at 1.71 Å and 6 Cr at 2.29 Å.", "Formation energy: −0.354 eV per atom, from antiferromagnetic bcc Cr (space group Im-3m) and α-rhombohedral B (space group R-3m).", "Magnetism: antiferromagnetic, with no net moment. Spins are opposed in 2/3 of the Cr–Cr pairs at 2.95 Å and in none at 3.05 Å. The spins form (110) layers 1.5 Å apart, two up and two down. The moments within atomic spheres, whose radii are about 0.4 of each atom's shortest bond and so grow with it, are Cr ±1.19 μB.", "This is the lowest state found from 13 collinear starts. On the structure relaxed from parallel spins, rougher runs with fewer k-points give the states these energies in meV per Cr, by the share of Cr–Cr pairs that are opposed: this order (2/3 at 2.96 Å, none at 3.03 Å and 1/3 at 5.13 Å), −44; 2/3 at 2.96 Å, none at 3.03 Å and 2/3 at 5.13 Å, −40; 1/3 at 2.96 Å, all at 3.03 Å and 2/3 at 5.13 Å, −0.4; parallel, 0. With each relaxed and with the full k-points, this state lies 45 meV per Cr below parallel spins. The list leaves out further states, from +6.1 up.", "By our own fit to the orders' energies, the couplings compete. So a non-collinear order, which this search leaves out, is likely to be lower.", "Band gap (PBE): none, so it is a metal. The density of states at the Fermi level, averaged over about 0.1 eV, is 0.46 per eV per atom."]}, "run_times": {"this_calculation": ["VASP, PBE single point, 22 runs: from 6 s (3 atoms, 11×11×11 k-mesh, light settings) to 8.2 min (12 atoms, 1,800 k-points, spin-polarised) on 16 vCPUs, summing to 22 min.", "The learned potential PET-OMat, finite-difference Hessian to precondition DFT's relaxation, 10 runs: from 7 s (3 atoms) to 14 s (12 atoms) on 4 vCPUs (AMD EPYC), summing to 1.8 min.", "VASP, PBE relaxation, 10 runs (spin-polarised): from 17 s (6 atoms, 500 k-points, 1 step) to 8.7 min (12 atoms, 1,800 k-points, 2 steps) on 16 vCPUs, summing to 27 min.", "VASP, PBE single point with band energies (12 atoms, 1,800 k-points, bands at 238 k-points, spin-polarised): 6.8 min on 16 vCPUs (AMD EPYC).", "Together these used 15 vCPU-hours."]}}